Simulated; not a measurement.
{"series": "Ti(cyclo[CCHCHCHCHCH])(C6H6)* (C6H6 is benzene, C6H6), on the clean faces of conductors", "what_changes": "the face", "about": "These values are gathered from the members' own records, and the series may have further members that aren't given here. A pair of members is compared in the methods that have both. The methods disagree on it if two put it in opposite orders, each by more than any stated margin, and it's otherwise too close to tell if one is within that margin. Signs are counted likewise. A percentage is null where the mean size is within the margin. Agreement between methods doesn't show that they're right.", "quantities": [{"quantity": "the energy of Ti(solid) + 12 CH4(g) → Ti(cyclo[CCHCHCHCHCH])(C6H6)* + 18.5 H2(g), in eV", "methods_and_checks": ["Plane-wave PAW DFT. rev-vdW-DF2 made the structures and vibrations, from starts that learned potentials proposed, and r²SCAN+rVV10, optB88-vdW and RPBE are single points on those structures. optB88-vdW is close kin to rev-vdW-DF2, so their agreement shows little, and RPBE has no dispersion, so it binds large fragments too weakly. A star marks what is adsorbed. Each fragment is alone in its cell on a clean face, where a film that grows is crowded and rough. Energies are electronic, with no zero-point energy unless they say so. Against 9 binding energies of H, O and small molecules on Ru, Rh and Ir, derived from measurements, the mean absolute error was 0.33 eV (29% of the mean size) in rev-vdW-DF2, 0.49 (43%) in r²SCAN+rVV10, 0.33 (29%) in optB88-vdW and 0.29 (25%) in RPBE. In rev-vdW-DF2, all of them were too strong. RPBE's error is mostly that of NH₃ and two alkanes, which it binds too weakly or not at all. In rev-vdW-DF2, 7 differences between them of over 0.2 eV (0.61 on average) were 25% off, and 100% had the right sign. So rev-vdW-DF2 missed our pass mark (0.2 eV and 25%, with differences under 50% off and 85% right in sign). Trends between faces are barely tested. No measured case had a halogen, a precursor or a large ligand, or was on Mo or a compound. In all 26 whole reactions that were checked against tabulated enthalpies (of metal halides, carbonyls and RuO₄), all four methods put the way from the gaseous precursor to the film too far uphill, by a mean 1.6 to 1.9 eV a molecule (47% to 57% of the mean size). Their spread doesn't show this error, and how it's shared among the steps is unknown."], "members": [{"member": "Al₃Ti(110)", "rev-vdW-DF2": 11.59, "r²SCAN+rVV10": 13.25, "optB88-vdW": 11.4, "RPBE": 14.66}, {"member": "C49-TiSi₂(021)", "rev-vdW-DF2": 10.73, "r²SCAN+rVV10": 12.29, "optB88-vdW": 10.55, "RPBE": 14.12}, {"member": "C54-TiSi₂(111)", "rev-vdW-DF2": 11.29, "r²SCAN+rVV10": 12.97, "optB88-vdW": 11.07, "RPBE": 14.62}, {"member": "C54-TiSi₂(131)", "rev-vdW-DF2": 9.89, "r²SCAN+rVV10": 11.51, "optB88-vdW": 9.67, "RPBE": 13.42}, {"member": "TiN(100)", "rev-vdW-DF2": 11.47, "r²SCAN+rVV10": 12.94, "optB88-vdW": 11.09, "RPBE": 15.24}, {"member": "TiSi(210)", "note": "It has a ring that lies on the slab, and holds its Ti by only one carbon, so it's well on the way to splitting.", "rev-vdW-DF2": 11.15, "r²SCAN+rVV10": 12.92, "optB88-vdW": 11.13, "RPBE": 15.11}, {"member": "Ti₅Si₃(0001)", "note": "It has no spin in r²SCAN+rVV10, which would make the slab a stronger magnet. Its energy includes rev-vdW-DF2's change with spin less the clean slab's, of -0.03 eV. It had the program's warning on its electronic state: changed order, uncompensated moments, unconfirmed state.", "rev-vdW-DF2": 8.76, "r²SCAN+rVV10": 10.36, "optB88-vdW": 8.9, "RPBE": 13.27}, {"member": "γ-TiAl(110)", "rev-vdW-DF2": 11.33, "r²SCAN+rVV10": 12.96, "optB88-vdW": 11.12, "RPBE": 14.34}], "agreement": {"margin": 0.05, "all methods but RPBE": {"on_each_member's_sign": {"agree": 8, "disagree": 0}, "on_each_pair's_order": {"agree": 22, "disagree": 1, "too_close_to_tell": 5}}, "all methods": {"on_each_member's_sign": {"agree": 8, "disagree": 0}, "on_each_pair's_order": {"agree": 19, "disagree": 4, "too_close_to_tell": 5}}, "r²SCAN+rVV10 against rev-vdW-DF2": {"on_each_member's_sign": {"agree": 8, "disagree": 0}, "on_each_pair's_order": {"agree": 22, "disagree": 0, "too_close_to_tell": 6}, "mean_difference": 1.62, "mean_absolute_difference_as_percent_of_the_mean_size": 15.1, "mean_absolute_difference_in_changes_between_members_as_percent_of_their_mean_size": 9.7}, "optB88-vdW against rev-vdW-DF2": {"on_each_member's_sign": {"agree": 8, "disagree": 0}, "on_each_pair's_order": {"agree": 22, "disagree": 1, "too_close_to_tell": 5}, "mean_difference": -0.16, "mean_absolute_difference_as_percent_of_the_mean_size": 1.8, "mean_absolute_difference_in_changes_between_members_as_percent_of_their_mean_size": 16.1}, "RPBE against rev-vdW-DF2": {"on_each_member's_sign": {"agree": 8, "disagree": 0}, "on_each_pair's_order": {"agree": 22, "disagree": 4, "too_close_to_tell": 2}, "mean_difference": 3.57, "mean_absolute_difference_as_percent_of_the_mean_size": 33.1, "mean_absolute_difference_in_changes_between_members_as_percent_of_their_mean_size": 55.3}}}]}